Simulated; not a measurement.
{"formula": "DyAuPb", "space_group": "F-43m", "property": "band gap", "method": {"name": "HSE06, without phonons or spin–orbit coupling", "program": "our DFT code", "known_error": "In our tests HSE06 closed several narrow gaps, of up to 0.3 eV, and an optical one of 0.75 eV. A zero can also be false where the real crystal has a lower symmetry."}, "notes": ["The remaining notes are on the crystal's structure and ground state.", "Dy is calculated as trivalent, with its 4f electrons held in the core, so their moment and levels are left out. Its PAW file is pslibrary's, regenerated with an added f projector that was set by agreement with VASP.", "The ground state's values with spin–orbit coupling are our DFT code's without it, plus the changes that VASP finds in r²SCAN, since our DFT code can't add it with our PAW files that hold 4f electrons in the core."], "caution": "Some of these results are doubtful; see the notes after them.", "values": {"band_gap_eV": 0.0}, "structure": {"cell": {"a": 6.775}, "sites": [["Dy", "4a", 0, 0, 0], ["Au", "4c", 0.25, 0.25, 0.25], ["Pb", "4b", 0.5, 0.5, 0.5]], "relaxed_in": "r²SCAN", "starting_structure": "a measured one from the Crystallography Open Database"}, "ground_state": {"method": "r²SCAN", "program": "our DFT code", "energy_above_hull_meV_per_atom": 0, "band_gap_eV": 0.0, "band_gap_with_spin_orbit_eV": 0.0, "magnetic_order_without_4f_moments": "none"}, "notes_on_the_results": {"notes": ["The bands touch, cross or nearly do, so any gap is under 0.05 eV.", "The band edges aren't followed once the gap has closed, so how far the bands overlap or have crossed is unknown.", "With spin–orbit coupling a gap may open where bands touch or cross.", "The remaining notes are on the crystal's structure and ground state.", "The ground state's bands, in r²SCAN, touch or overlap only slightly, and that functional can close a real gap."]}, "run_times": {"this_property": ["Our DFT code, HSE06 single point with band energies (3 atoms, 6×6×6 k-mesh, bands at 1 k-point): 19 s on 16 vCPUs (AMD EPYC)."]}}